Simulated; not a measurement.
{"formula": "FeAl6", "space_group": "Cmcm", "property": "surface energy and work function", "of": {"face": "(1 1 0)", "termination": "Al, with 2 Al at 0.58 Å beneath it as cut"}, "method": {"name": "r²SCAN on a slab", "program": "dft", "known_error": "In our r²SCAN tests, work functions were 0.2 eV too low on average and up to 0.7 (37 faces of 16 crystals), and five elements' mean surface energies within 21% of measurement; compounds' are untested."}, "notes": ["The slab has no spin, so any moment that Fe would take up at the face is left out.", "The surface stress is rough: in our test on one face of a metal, it went from 0.8 to 1.9 N/m with the mesh and the thickness.", "The cut breaks 51.8 Al–Al (2.55 to 2.95 Å) and 4.7 Fe–Al (2.59 Å) bonds per nm², for the two new faces together.", "The slab is bare and stoichiometric. A learned potential (PET-OMat) chose its cut and starting positions, from which r²SCAN relaxed it. A reconstruction may have been missed, and no other thickness was tried.", "The remaining notes are on the crystal's structure and ground state.", "r²SCAN puts the magnetic metals Cr, Fe and Co too low in energy beside many of their compounds, so one that has been made can seem unstable, most of all where that element is among its competing phases."], "structure": {"cell": {"a": 7.378, "b": 6.392, "c": 8.706}, "sites": [["Fe", "4c", 0, 0.0388, 0.25], ["Al", "8e", 0.1767, 0, 0], ["Al", "8f", 0, 0.353, 0.0988], ["Al", "8g", 0.1819, 0.7088, 0.25]], "relaxed_in": "r²SCAN", "starting_structure": "a calculated one from the Materials Project", "slab": {"atoms": 42, "thickness_A": 14.5, "surface_cell": {"a": 4.88, "b": 8.71, "gamma": 90.0}}}, "values": {"surface_energy_J_per_m2": 1.4, "work_function_eV": 4.27, "tensile_surface_stress_averaged_over_directions_N_per_m": 2.4, "outer_atoms_move_out_from_slab_middle_A": {"Al": -0.12}}, "ground_state": {"method": "r²SCAN", "program": "dft", "energy_above_hull_meV_per_atom": 6, "magnetic_order": "none"}, "notes_on_the_results": {"notes": ["Another cut of this face gives 1.32 J/m²."]}, "run_times": {"this_property": ["The learned potential PET-OMat, first guess at the structure, which DFT may not use (14 atoms): 10 s on 4 vCPUs (AMD EPYC).", "The learned potential PET-OMat, screening and relaxations of candidate slabs, 3 runs (at most 112 atoms): from 48 s (1 face) to 5.3 min (12 faces) on 16 vCPUs (AMD EPYC), summing to 7.3 min.", "r²SCAN relaxation in a fixed cell, 6 runs (cell with vacuum): from 54 s (28 atoms, 64 k-points, 4 steps) to 5.5 min (56 atoms, 32 k-points, 5 steps) on 16 vCPUs, summing to 17 min.", "r²SCAN single point, 11 runs: from 11 s (14 atoms, 1,152 k-points) to 3.2 min (56 atoms, 72 k-points, cell with vacuum) on 16 vCPUs, summing to 11 min.", "Together these used 9.4 vCPU-hours.", "These runs were for 6 cuts of its faces together."]}}